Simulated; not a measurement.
{"formula": "ZnFeRhO4", "space_group": "Imma", "property": "phonon spectrum", "method": {"name": "harmonic phonons by finite displacements in r²SCAN+U", "program": "The DFT code for the forces and phonopy 4.13 for the dynamical matrices, with our own scripts for the force constants, their interpolation and the sums", "known_error": "In our tests of r²SCAN on magnetic insulators, mostly with a U, the highest optical frequency at Γ, without any longitudinal shift, was typically 1% from the measured one and at worst 35% (17 crystals), and the entropy, which lacks the spins' part, up to 22% too low (4). Those tests had phonopy's usual interpolation, and not this one, which hasn't been tested against measurement. It's least sure for the softest sound waves, which it can make too stiff or too soft, and so for the displacements, above all in layers, chains or molecules."}, "notes": ["The force constants are from frozen waves at 6 distinct wavevectors, on a superlattice that is at least 11 Å across.", "Its magnetic state has less symmetry than its space group, as has any distortion that comes with it, which can split modes, and where it makes two kinds of one named point, the softer is listed.", "The LO–TO splitting is from Born charges and ε∞ found by perturbation theory with PBEsol+U, on the crystal as relaxed in PBEsol+U, with a U of 3.5 eV on Fe, so the longitudinal modes and the highest frequency are less sure than the rest.", "The sums over the modes are given whether or not the crystal survives to each temperature, and leave out anharmonicity, thermal expansion and the spins' part.", "An instability between the calculated wavevectors could be missed, as could a weak one to a uniform strain.", "The Debye temperature is that of a Debye spectrum with the same mean frequency, and can lie far from the usual one, which rests on the sound waves.", "Wavevectors q are in the reciprocal axes of the conventional cell.", "The remaining notes are on the crystal's structure and ground state.", "In our tests on oxides, the gap in r²SCAN with a U missed measured ones by 0.5 eV on average, and was about as often too wide as too narrow.", "r²SCAN+U can choose the wrong magnetic order, or give one to a crystal that really has none."], "values": {"has_imaginary_modes": false, "highest_frequency_cm-1": 655, "optical_frequencies_at_gamma_cm-1": [131, 132, 147, 148, 168, 170, 171, 173, 180, 217, 224, 251, 282, 321, 327, 335, 371, 373, 399, 425, 436, 450, 454, 468, 469, 483, 496, 497, 502, 505, 516, 555, 561, 571, 571, 573, 580, 626, 642], "frequencies_at_zone_boundary_cm-1": {"q = (1/2, 0, 1/2)": [86, 89, 104, 114, 134, 139, 161, 172, 174, 193, 220, 224, 230, 244, 252, 260, 266, 325, 376, 379, 409, 410, 423, 428, 434, 457, 460, 471, 503, 510, 513, 516, 524, 525, 548, 549, 558, 567, 589, 593, 618, 655], "q = (0, 1/2, 1/2)": [89, 92, 119, 123, 127, 138, 142, 166, 167, 192, 212, 218, 219, 226, 232, 246, 267, 338, 344, 351, 395, 399, 424, 444, 448, 451, 458, 481, 495, 499, 518, 519, 526, 541, 556, 559, 560, 581, 595, 601, 616, 646], "q = (0, 0, 1)": [94, 108, 112, 130, 133, 141, 158, 165, 169, 203, 205, 211, 223, 225, 240, 278, 317, 332, 341, 362, 411, 417, 427, 433, 436, 457, 460, 462, 497, 522, 524, 529, 529, 530, 538, 540, 559, 566, 589, 592, 610, 638], "q = (1/2, 1/2, 0)": [104, 104, 130, 130, 158, 159, 160, 160, 201, 201, 213, 213, 225, 225, 248, 248, 261, 261, 379, 380, 408, 408, 432, 432, 449, 449, 475, 475, 498, 498, 524, 524, 528, 528, 545, 545, 571, 571, 602, 602, 613, 613]}, "dispersion_cm-1": {"(ζ, 0, 0)": {"ζ = 0": [0, 0, 0, 131, 133, 148, 154, 168, 170, 171, 173, 180, 217, 224, 276, 282, 321, 327, 335, 371, 399, 414, 425, 436, 454, 468, 469, 483, 496, 497, 502, 505, 508, 516, 555, 561, 571, 571, 580, 610, 626, 642], "ζ = 1/2*": [82, 89, 107, 137, 141, 142, 152, 174, 181, 185, 204, 215, 229, 251, 253, 261, 273, 325, 372, 382, 412, 421, 424, 435, 438, 442, 464, 466, 501, 513, 514, 519, 524, 527, 550, 555, 556, 559, 575, 599, 625, 644], "ζ = 1": [94, 108, 112, 130, 133, 141, 158, 165, 169, 203, 205, 211, 223, 225, 240, 278, 317, 332, 341, 362, 411, 417, 427, 433, 436, 457, 460, 462, 497, 522, 524, 529, 529, 530, 538, 540, 559, 566, 589, 592, 610, 638]}, "(0, ζ, 0)": {"ζ = 0": [0, 0, 0, 132, 147, 148, 151, 170, 171, 173, 174, 180, 217, 224, 251, 285, 321, 327, 335, 371, 373, 399, 425, 450, 450, 454, 468, 469, 483, 496, 497, 502, 505, 547, 555, 571, 571, 573, 580, 605, 626, 642], "ζ = 1/2*": [87, 91, 126, 127, 140, 149, 155, 157, 162, 183, 189, 215, 221, 227, 242, 259, 261, 337, 340, 364, 393, 402, 427, 433, 444, 464, 470, 483, 483, 496, 502, 523, 528, 547, 554, 561, 567, 576, 596, 602, 614, 634], "ζ = 1": [94, 108, 112, 130, 133, 141, 158, 165, 169, 203, 205, 211, 223, 225, 240, 278, 317, 332, 341, 362, 411, 417, 427, 433, 436, 457, 460, 462, 497, 522, 524, 529, 529, 530, 538, 540, 559, 566, 589, 592, 610, 638]}, "(0, 0, ζ)": {"ζ = 0": [0, 0, 0, 131, 132, 147, 148, 168, 170, 171, 177, 180, 217, 251, 253, 282, 323, 327, 364, 371, 373, 399, 425, 436, 450, 454, 468, 470, 496, 497, 502, 505, 516, 525, 555, 561, 571, 571, 573, 610, 629, 642], "ζ = 1/2*": [63, 64, 123, 135, 137, 139, 147, 154, 164, 176, 177, 191, 220, 246, 262, 283, 319, 341, 346, 353, 402, 414, 422, 444, 446, 449, 450, 463, 497, 507, 511, 521, 522, 527, 548, 549, 569, 573, 585, 600, 615, 647], "ζ = 1": [94, 108, 112, 130, 133, 141, 158, 165, 169, 203, 205, 211, 223, 225, 240, 278, 317, 332, 341, 362, 411, 417, 427, 433, 436, 457, 460, 462, 497, 522, 524, 529, 529, 530, 538, 540, 559, 566, 589, 592, 610, 638]}}, "density_of_states": {"bin_width_cm-1": 40, "percent_of_modes": [0, 1, 4, 11, 8, 8, 7, 2, 3, 4, 9, 9, 8, 12, 7, 5, 1]}, "mean_frequency_cm-1": 366, "mean_frequency_by_element_cm-1": {"Zn": 183, "Fe": 236, "Rh": 254, "O": 472}, "debye_temperature_of_the_mean_frequency_K": 702, "widest_gap_cm-1": 0, "zero_point_energy_meV_per_atom": 68.1, "vibrational_free_energy_meV_per_atom": {"50 K": 68, "100 K": 67, "200 K": 59, "298 K": 44, "600 K": -37, "1000 K": -200}, "vibrational_entropy_J_per_K_mol_atoms": {"50 K": 0.8, "100 K": 3.8, "200 K": 11.1, "298 K": 17.8, "600 K": 32.8, "1000 K": 44.9}, "isochoric_heat_capacity_J_per_K_mol_atoms": {"50 K": 2.2, "100 K": 6.9, "200 K": 14.6, "298 K": 18.9, "600 K": 23.1, "1000 K": 24.3}, "isochoric_specific_heat_at_298_K_J_per_g_K": 0.459, "mean_on_site_force_constant_N_per_m": {"Zn": 157, "Fe": 226, "Rh": 506, "O": 224}, "rms_displacement_along_one_axis_at_298_K_Å": {"Zn": 0.075, "Fe": 0.071, "Rh": 0.054, "O": 0.071}, "rms_displacement_along_one_axis_at_0_K_Å": {"Zn": 0.041, "Fe": 0.04, "Rh": 0.029, "O": 0.051}, "rms_displacement_by_axis_at_298_K_Å": {"Zn": {"a": 0.076, "b": 0.072, "c": 0.076}, "Fe": {"a": 0.065, "b": 0.075, "c": 0.072}, "Rh": {"a": 0.056, "b": 0.051, "c": 0.056}, "O": {"a": 0.071, "b": 0.069, "c": 0.072}}}, "structure": {"cell": {"a": 5.958, "b": 6.068, "c": 8.411}, "sites": [["Zn", "4e", 0, 0.25, 0.6312], ["Fe", "4c", 0.25, 0.25, 0.25], ["Rh", "4a", 0, 0, 0], ["O", "8h", 0, 0.0227, 0.2439], ["O", "8i", 0.2309, 0.25, 0.0084]], "relaxed_in": "r²SCAN+U (U = 2.5 eV on Fe)", "starting_structure": "a calculated one, made by putting other elements into a structure from the Materials Project or the Crystallography Open Database and relaxing it with the learned potential PET-OMat"}, "ground_state": {"method": "r²SCAN+U", "program": "dft", "energy_above_hull_meV_per_atom": 0, "magnetic_order": "antiferromagnetic"}, "notes_on_the_results": {"notes": ["For the interpolation, each force constant, apart from the dipoles' part, which is summed by Ewald's method, is shared among its pair's periodic images, with weights that fall as the seventh power of their distance, and the shares are then adjusted to meet Born and Huang's conditions of rotational invariance and zero stress. That leaves the modes at the superlattice's own wavevectors as they were calculated.", "The optical frequencies at Γ are without the shift of the longitudinal modes, which takes none above the highest.", "The zone's boundary is listed only where a wave doubles the cell. The softest mode there has 37% of its kinetic energy on Rh, 23% on Fe, 21% on Zn and 19% on O, and moves the atoms mostly along b. Fe moves furthest.", "The spectrum has no gap wider than 6 cm⁻¹.", "The forces are those of its calculated antiferromagnetic order at 0 K.", "The dispersion's lines are in the reciprocal axes of the conventional cell, and run from Γ up to the wave that doubles the primitive cell. A point with * is interpolated, which is least sure for the lowest branches, and can make a real mode imaginary, or an imaginary one real. At ζ = 0 the longitudinal modes have their shift for that direction. The moments make some equivalent directions unlike. Each line is only one of those, and its indices don't say which."]}, "run_times": {"this_property": ["r²SCAN+U single point, 121 runs (spin-polarised): from 41 s (28 atoms, 96 k-points) to 4.3 min (56 atoms, 48 k-points) on 16 vCPUs (AMD EPYC), summing to 2.8 h.", "PBEsol+U single point (28 atoms, 32 k-points, spin-polarised): 21 s on 4 vCPUs (AMD EPYC).", "PBEsol+U single point, 2 runs (28 atoms, spin-polarised): 24 s (192 k-points) and 24 s (147 k-points) on 16 vCPUs (AMD EPYC).", "PBEsol+U relaxation (28 atoms, 64 k-points, spin-polarised, 5 steps): 23 s on 16 vCPUs (AMD EPYC).", "PBEsol+U single point with band energies, 3 runs (28 atoms, 147 k-points, spin-polarised): from 25 s (bands at 22 k-points) to 52 s (bands at 150 k-points) on 16 vCPUs (AMD EPYC), summing to 1.9 min.", "PBEsol+U DFPT permittivity and Born charges with their ground state (28 atoms, 147 k-points, further k-points of its own for the field's response, spin-polarised): 5.0 min on 16 vCPUs (AMD EPYC).", "phonopy, phonon spectrum and thermal properties from given force constants (14 atoms): 9 s on 4 vCPUs (AMD EPYC).", "phonopy, phonon spectrum and thermal properties from given force constants (14 atoms): 83 s on 1 vCPU (Intel Xeon).", "phonopy, phonon density of states from given force constants (14 atoms): 37 s on 1 vCPU (Intel Xeon).", "phonopy, phonon dispersion from given force constants (14 atoms): 1 s on 1 vCPU (Intel Xeon).", "Together these used 47 vCPU-hours."]}}